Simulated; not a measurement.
{"formula": "CaYB12", "space_group": "Fm-3m", "property": "relaxed structure and formation energy", "method": {"name": "r²SCAN", "program": "dft", "known_error": "On alloys and other crystals with few anions or none in our tests, it missed measured formation enthalpies by 0.05 eV per atom and volumes by 1.5% on average. Its competing phases and elements may have used any of our builds. Put on one zero, their energies agreed within 0.13 meV per atom in nine of ten, but about one magnetic run in fifty ended in another state."}, "notes": ["A learned potential took the relaxation's first steps, and DFT finished it. No distortion of lower symmetry was looked for, except any that an order of spins or orbitals brings, so the crystal may be unstable against one.", "The hull is built from a list of measured and predicted phases of these elements, in the same method. Most of those were relaxed by a learned potential and then loosely by DFT, which in a few left the potential's cell as it was.", "In our tests the cohesive energies of 22 transition metals missed by 0.4 eV per atom on average, and a compound carries its elements' errors in proportion.", "The states at the Fermi level are averaged over about 0.1 eV."], "values": {"formation_energy_eV_per_atom": -0.479, "energy_above_hull_meV_per_atom": 1, "cohesive_energy_eV_per_atom": 6.23, "band_gap_eV": 0.0, "states_at_fermi_level_per_eV_per_atom": 0.07, "unenhanced_sommerfeld_coefficient_mJ_per_K2_per_mol_of_atoms": 0.16, "density_g_per_cm3": 3.1, "volume_Å3_per_atom": 9.91, "magnetic_order": "none", "dimensions_of_bonding": 3, "is_polar": false, "nearest_neighbours_Å": {"B–B": 1.64, "Ca–B": 3.02, "Y–B": 3.02}, "neighbours": {"Ca": "24 B at 3.02 Å", "Y": "24 B at 3.02 Å", "B": "5 B (1 at 1.64 and 4 at 1.74 Å), 2 Ca at 3.02 Å and 2 Y at 3.02 Å"}, "lowest_mixture_of_other_formulas": [{"formula": "Ca3YB24", "space_group": "Cmmm", "share_of_atoms": 0.667, "formation_energy_eV_per_atom": -0.481, "structure_is_by_analogy": true}, {"formula": "YB4", "space_group": "P4/mbm", "share_of_atoms": 0.179, "formation_energy_eV_per_atom": -0.66, "structure_is_from": "the Materials Project"}, {"formula": "YB12", "space_group": "Fm-3m", "share_of_atoms": 0.155, "formation_energy_eV_per_atom": -0.265, "structure_is_from": "the Materials Project"}], "energy_above_that_mixture_meV_per_atom": 1}, "structure": {"cell": {"a": 8.217}, "sites": [["Ca", "4a", 0, 0, 0], ["Y", "4b", 0.5, 0.5, 0.5], ["B", "48g", 0.1001, 0.25, 0.25]], "relaxed_in": "r²SCAN", "before_relaxation": {"source": "a calculated one from the Alexandria database", "space_group": "Fm-3m", "cell": {"a": 8.242}, "sites": [["Ca", "4a", 0, 0, 0], ["Y", "4b", 0.5, 0.5, 0.5], ["B", "48g", 0.1, 0.25, 0.25]]}}, "notes_on_the_results": {"notes": ["The formation energy is relative to fcc Ca, hcp Y (ferromagnetic in r²SCAN, unlike the real metal; the moments lower that metal by about 40 meV per Y atom) and α-rhombohedral B.", "Another structure of this formula, one built by analogy with a form of CaSmB₁₂, in space group P4/mmm, lies 1 meV per atom below the crystal, which counts as a tie, and has nearly the same volume.", "No moments survive from a start with parallel spins."]}, "run_times": {"relaxation_and_ground_state": ["The learned potential PET-MAD, first guess at the structure, which DFT may not use (14 atoms): 14 s on 4 vCPUs (AMD EPYC).", "r²SCAN single point, 4 runs (14 atoms): from 5 s (6×6×6 k-mesh, light settings) to 7 s (6×6×6 k-mesh, spin-polarised, light settings) on 4 vCPUs (AMD EPYC), summing to 26 s.", "r²SCAN relaxation (14 atoms, 7×7×7 k-mesh, 5 steps): 9 s on 4 vCPUs (AMD EPYC).", "r²SCAN single point with band energies (14 atoms, 7×7×7 k-mesh, bands at 72 k-points): 11 s on 4 vCPUs (AMD EPYC).", "Together these used 4.0 vCPU-minutes."]}}